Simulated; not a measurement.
{"what": "Modifying a surface, as before an etch: added H, on bare Al(110)", "coverage": "12 H atoms in the cell, which is 13.3 per nm², or 3/2 for each (1×1) cell of the unreconstructed face", "series": "The coverage changes, through 1, 2, 4, 6, 8, 12, 16 and 24 in the cell.", "method": "Plane-wave PAW DFT in our DFT code, with a smooth cutoff centred on 570 eV, a shifted 3×4 mesh, a dipole correction, and Gaussian smearing of 0.2 eV, extrapolated to zero. Slabs and gases were relaxed in r²SCAN+rVV10. RPBE and rev-vdW-DF2 are single points on the r²SCAN+rVV10 structures and lattice, and of those only rev-vdW-DF2 has dispersion. The cell keeps the untreated lattice, so a modified layer can be strained. Energies have no zero-point, thermal or spin–orbit terms, and none is a barrier. Each slab's energy had a search for lower electronic states, spin-polarised ones included. Each gas is the lowest of a few shapes, in each functional's own lowest spin, which needn't be the measured ground state.", "starting_surface": "Al₆₄, over 90.0 Å². The slab was cut from the bulk crystal, with 8 atomic layers. The lowest 3 are held at the bulk's places.", "search": "Basin hopping with short anneals, on the learned potentials PET-MAD-XS and PET-MAD-S (1.6), which have no spin, tried 16,475 structures, with the added atoms on the surface, in its bonds and beneath it. From the lowest, 200 more were tried on another learned potential. The lowest structures with other added elements were also tried here, first on a learned potential. The surface's own atoms could move, but none was added or lost. A structure didn't count if a molecule had come off (but for a hydride that hydrogen bonds hold), if two like added atoms had bonded, if one lay among the held atoms, or if it stood over 6 Å above the starting top. DFT calculated 19 of them and relaxed 4, with PET-MAD-S choosing the optimiser's steps. DFT ranked them without spin, apart from the few that had a search for lower states. The lowest in this cell needn't be the real surface's form, nor one that it can reach.", "known_errors": "This kind's check against measurements passed for structures, and missed for energies and levels. In r²SCAN+rVV10, 25 bond lengths of adatoms on metals, Si and Ge were off by a mean 1.3% (0.03 Å), and the commonest site was right in all 30 layers, though for I on Ni(100) the lowest structure was a rebuilt one, and not the measured overlayer. It overbound H, O, Cl and I on metals by a mean 12% of the bond to the free atom (0.41 eV in 14 cases, against a mark of 8%), and by 28% in the four with a halogen. On those 14, rev-vdW-DF2 erred by 12% and RPBE by 5%. They take the lowest calculated coverage, which can be below the measured one. In r²SCAN+rVV10, eight changes of a work function, ionisation energy or electron affinity were off by a mean 38% (0.51 eV, against a mark of 25%), and 11 of 12 measured signs were right. The largest error was 87% (2.6 eV), for O on diamond, where the search found a rebuilt layer that the real surface needn't have. Against nine measured enthalpies of reactions among main-group gases, the bare electronic energies were off by a mean 2% (0.16 eV) in r²SCAN+rVV10, 8% in RPBE, 5% in rev-vdW-DF2 and 2% in HSE06. Against four of tungsten's fluorides, which also lack spin–orbit coupling, r²SCAN+rVV10 overbound by a mean 7% (0.9 eV). Removal energies haven't been checked against measurements, and aren't etch rates. They can jump by several eV between coverages, with how well the hole heals. Of about 1,600 whose remaining atoms another calculation also reached, a fifth were over 10% lower with the rest in its lowest known form. RPBE's removal energies can be far below the others'. In one test each on Si, TiN and HfO₂, relaxing the slabs in RPBE at its own volume raised them by 1, 5 and 19% (up to 0.65 eV), which closed under a fifth of that difference. A second search, twice as hard and from another seed, ended over 0.05 eV a cell above or below the first in 3 of 78 plain overlayers, and in 33 of 76 rebuilt layers. Those 33 differed by a median 3% of the mean reaction energy (0.04 eV), and four by over 10%. On the same structures and one k-point, VASP differed from our DFT code by a mean 0.7% in both 173 reaction energies (0.01 eV) and 100 removal energies (0.03 eV). Lower structures can still have been missed. A rebuilt layer's shift of levels depends on the structure that its search ended in, which all the methods share. In 76 such layers a second search moved it by a mean 22% (0.24 eV) in r²SCAN+rVV10, and by up to 2 eV, with a change of sign. It moved 78 plain overlayers' shifts by a mean 4%, and seven of those by 0.05 to 0.5 eV.", "lowest_structure_in_r²SCAN+rVV10": "Back bonds broken in the cell: 10. Added atoms that lie beneath a neighbour: 0. Atoms other than H, N, O, S and halogens that lie over 1.2 Å from the starting places that they best match: 2 Al (up to 2.9 Å). New bonds among the surface's own atoms: 4 Al–Al.", "reaction_energies_eV (negative is downhill)": [{"reaction": "1/2 H₂(g) → H(surface)", "mean_from_the_starting_surface": {"r²SCAN+rVV10": -0.02, "RPBE": 0.12, "rev-vdW-DF2": 0.01}, "methods_on_its_sign": "too near zero to tell", "mean_from_8_to_12_in_the_cell": {"r²SCAN+rVV10": -0.01, "RPBE": 0.13, "rev-vdW-DF2": 0.01}}, {"reaction": "H(g) → H(surface)", "mean_from_the_starting_surface": {"r²SCAN+rVV10": -2.36, "RPBE": -2.17, "rev-vdW-DF2": -2.42}, "methods_on_its_sign": "they agree"}], "taking_off_an_atom": {"about": "The energy to take one atom of the surface into the gas, alone or with ligands from within 5 Å. PET-MAD-S ranked up to 12 unlike atoms that have enough within that reach, mostly with only their own and the nearest others, and DFT relaxed what the easiest of those left behind. That had no further search, so each value is an upper bound on its reaction's energy in this cell. A lone atom was taken from a modified site. Bonds and moves are net changes, since a like atom can drop into the hole. Only these products were tried.", "from_this_surface": [{"leaves_as": "AlH(g)", "its_unpaired_electrons_in_r²SCAN+rVV10": 0, "energy_eV": {"r²SCAN+rVV10": 3.4, "RPBE": 2.63, "rev-vdW-DF2": 2.88}, "methods_on_the_sign": "they agree", "bonds_cut": {"Al–Al": 4, "Al–H": 3}, "its_ligands": "It had 1 of its 1 ligand already.", "atoms_tried": 8, "largest_move_of_the_rest_Å": 0.81}, {"leaves_as": "AlH₃(g)", "its_unpaired_electrons_in_r²SCAN+rVV10": 0, "energy_eV": {"r²SCAN+rVV10": 1.88, "RPBE": 1.06, "rev-vdW-DF2": 1.61}, "methods_on_the_sign": "they agree", "bonds_cut": {"Al–Al": 6, "Al–H": 3}, "its_ligands": "It had 3 of its 3 ligands already.", "atoms_tried": 8, "largest_move_of_the_rest_Å": 0.88}], "from_the_starting_surface": [{"leaves_as": "Al(g)", "its_unpaired_electrons_in_r²SCAN+rVV10": 1, "energy_eV": {"r²SCAN+rVV10": 3.92, "RPBE": 3.27, "rev-vdW-DF2": 3.48}, "methods_on_the_sign": "they agree", "bonds_cut": {"Al–Al": 7}, "atoms_tried": 3, "largest_move_of_the_rest_Å": 0.09}]}, "the_modified_layer": {"about": "All in r²SCAN+rVV10, as means over each group. For the surface's own atoms, two numbers are the values before and after the modification. Bonds are judged by distance. A back bond joins two of the starting surface's atoms, other than H and terminal groups, and counts as broken once it's 25% longer or another atom has gone into it. ICOHP (more negative for a stronger covalent bond, and not a bond energy) and the bond order ICOBI come from our DFT code's own, still provisional projection, and compare only between bonds of the same elements. Bader's charges are left out where their basins are in doubt. Löwdin's depend on the projection, and show only trends.", "added_atoms": [{"atoms": "10 H, bonded to 2 Al", "height_over_those_Å": 0.86, "Bader_charge_e": -0.85, "Löwdin_charge_e": -0.14, "H–Al": {"length_Å": 1.759, "range_Å": [1.67, 1.86], "ICOHP_eV": -3.08, "ICOBI": 0.41}}, {"atoms": "2 H, bonded to 1 Al", "height_over_those_Å": 1.13, "Bader_charge_e": -0.71, "Löwdin_charge_e": -0.16, "H–Al": {"length_Å": 1.583, "ICOHP_eV": -5.56, "ICOBI": 0.88}}], "lowest_and_highest_added_atom_over_the_starting_top_Å": [0.27, 2.54], "mean_distance_to_the_nearest_like_added_atom_Å": {"H": 2.44}, "the_surface's_atoms": [{"atoms": "8 Al, bonded to 1 H of the added atoms", "rise_Å": 0.01, "Bader_charge_e": [0.0, 0.46], "change_of_Löwdin_charge_e": 0.09, "back_bonds_an_atom": {"before": 9.0, "kept": 8.5, "broken": 0.5, "new": {"Al": 0.5}}, "kept_back_bonds": {"to": "Al", "length_Å": [2.807, 2.819], "ICOHP_eV": [-1.96, -1.89], "ICOBI": [0.304, 0.28]}}, {"atoms": "2 Al, bonded to 3 H of the added atoms", "rise_Å": 0.05, "Bader_charge_e": [-0.07, 1.53], "change_of_Löwdin_charge_e": 0.34, "back_bonds_an_atom": {"before": 7.0, "kept": 6.0, "broken": 1.0}, "kept_back_bonds": {"to": "Al", "length_Å": [2.784, 2.804], "ICOHP_eV": [-2.13, -1.69], "ICOBI": [0.353, 0.258]}}, {"atoms": "2 Al, bonded to 4 H of the added atoms", "rise_Å": 1.42, "Bader_charge_e": [-0.07, null], "change_of_Löwdin_charge_e": 0.45, "back_bonds_an_atom": {"before": 7.0, "kept": 2.0, "broken": 5.0, "new": {"Al": 2.0}}, "kept_back_bonds": {"to": "Al", "length_Å": [2.799, 2.786], "ICOHP_eV": [-2.39, -1.76], "ICOBI": [0.403, 0.323]}}], "broken_back_bonds_in_the_cell": 10}, "levels_eV": {"work_function_before_and_after": {"r²SCAN+rVV10": [4.18, 4.53], "RPBE": [4.03, 4.41], "rev-vdW-DF2": [4.26, 4.62]}, "its_change": {"r²SCAN+rVV10": 0.36, "RPBE": 0.38, "rev-vdW-DF2": 0.36}}, "other_structures": {"others_that_r²SCAN+rVV10_relaxed_to_within_0.01_to_0.2_eV_a_cell": 2}, "structure": {"about": "Relaxed in r²SCAN+rVV10, in Cartesian Å, and without its 40 deepest atoms.", "cell": [[11.281, 0.0, 0.0], [0.0, 7.977, 0.0], [0.0, 0.0, 29.0]], "added": ["H 6.19 2.65 14.36", "H 0.55 2.65 14.36", "H 8.24 0.69 13.38", "H 2.60 0.69 13.38", "H 2.80 3.08 13.33", "H 8.44 3.08 13.33", "H 5.90 0.43 13.32", "H 0.26 0.44 13.32", "H 7.24 5.01 12.11", "H 1.60 5.01 12.11", "H 4.14 4.98 12.09", "H 9.78 4.98 12.09"], "others": ["Al 7.02 1.91 13.23", "Al 1.38 1.91 13.23", "Al 2.86 3.87 11.86", "Al 8.50 3.87 11.86", "Al 5.58 0.02 11.73", "Al 11.22 0.02 11.73", "Al 2.87 0.08 11.73", "Al 8.51 0.08 11.73", "Al 1.42 5.99 10.61", "Al 7.06 5.99 10.61", "Al 9.91 5.95 10.57", "Al 4.27 5.95 10.57", "Al 6.99 2.01 10.47", "Al 1.35 2.01 10.47", "Al 9.88 1.99 10.37", "Al 4.24 1.99 10.37", "Al 0.01 4.03 9.08", "Al 5.65 4.03 9.08", "Al 8.45 4.03 9.07", "Al 2.81 4.03 9.07", "Al 8.45 0.03 8.96", "Al 2.81 0.03 8.96", "Al 11.28 0.01 8.95", "Al 5.64 0.01 8.95"]}, "run_times": ["r²SCAN+rVV10 relaxation of the starting surface in our DFT code, with other functionals' single points (64 atoms): 290 s on 16 vCPUs (AMD EPYC).", "r²SCAN+rVV10 relaxations of a gas in our DFT code, with other functionals' single points, 5 runs (1 to 4 atoms): 29 to 1,196 s each on 8 vCPUs (AMD EPYC, AMD EPYC 9755).", "relaxations with the treatment undone, on the learned potential PET-MAD-S (1.6): 22 s on 32 vCPUs (AMD EPYC).", "r²SCAN+rVV10 relaxations of the surfaces that products leave behind, in our DFT code, with other functionals' single points, 2 runs (63 to 74 atoms): 539 to 1,086 s each on 32 vCPUs (AMD EPYC, AMD EPYC 9755).", "basin hopping on the learned potentials PET-MAD-XS and PET-MAD-S (1.6), 2 runs (76 atoms): 1,267 to 1,623 s each on 16 vCPUs (Intel Xeon).", "random changes to structures, with no calculation: 8 s on 4 vCPUs (AMD EPYC).", "relaxations with a learned potential, and not DFT, 2 runs (76 atoms): 1 to 20 s each on one shared H100.", "r²SCAN+rVV10 relaxations of a coverage's candidates in our DFT code, with other functionals' single points (76 atoms): 855 s on 32 vCPUs (Intel Xeon).", "a look for atoms to remove, on the learned potential PET-MAD-S (1.6): 24 s on 32 vCPUs (AMD EPYC 9755)."]}